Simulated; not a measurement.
{"formula": "SrTa2O3(PO4)2", "space_group": "R-3m", "property": "dielectric response", "method": {"name": "r²SCAN perturbation theory, at 0 K", "program": "dft"}, "notes": ["The indices and the reflectance, at normal incidence, hold well below the gap and above the vibrations, and the polarisability is by Clausius and Mossotti's relation. A single permittivity is a mean over directions, and the single index and the reflectance follow from the mean electronic permittivity. The principal indices are listed lowest first, and the birefringence is their spread.", "Tensors have x along a and y in the plane of a and b, and a Born tensor is that of the atom at its site's listed position, with a row for each direction of the field. An element's sites are numbered in the structure's order.", "The listed frequencies are harmonic, at Γ and transverse, with each degenerate set given once, and a negative one is imaginary. Stability away from Γ wasn't calculated.", "The values leave out spin–orbit coupling.", "The remaining notes are on the crystal's structure and ground state.", "In a wide-gap oxide of Ti, V, Nb, Ta, Mo or W, the gap in r²SCAN is typically 0 to 15% below the measured edge of absorption, by our tests."], "caution": "Some of these results are doubtful; see the notes after them.", "values": {"static_permittivity": null, "electronic_permittivity": 3.49, "ionic_permittivity": null, "refractive_index": 1.87, "principal_refractive_indices": [1.812, 1.896, 1.896], "birefringence": 0.084, "reflectance_below_the_gap": 0.092, "electronic_polarisability_Å3_per_formula_unit": 24.1, "static_permittivity_tensor": null, "electronic_permittivity_tensor": [[3.6, 0, 0], [0, 3.6, 0], [0, 0, 3.28]], "born_charges_e": [{"site": "Sr", "mean": 2.66, "tensor": [[2.41, 0, 0], [0, 2.41, 0], [0, 0, 3.17]]}, {"site": "Ta", "mean": 7.55, "tensor": [[8.04, 0, 0], [0, 8.04, 0], [0, 0, 6.57]]}, {"site": "P", "mean": 4.28, "tensor": [[4.43, 0, 0], [0, 4.43, 0], [0, 0, 3.97]]}, {"site": "O1", "mean": -1.73, "tensor": [[-1.45, 0, 0], [0, -1.45, 0], [0, 0, -2.29]]}, {"site": "O2", "mean": -2.97, "tensor": [[-1.17, 0, 0], [0, -5.5, 3.28], [0, 1.63, -2.23]]}, {"site": "O3", "mean": -2.33, "tensor": [[-3.04, 1.09, 1.18], [1.09, -1.78, -0.68], [0.91, -0.52, -2.16]]}], "infrared_active_frequencies_cm-1": [-84, 63, 151, 151, 192, 247, 314, 395, 420, 530, 587, 669, 930, 974, 1088, 1182], "permittivity_that_each_adds": null, "other_optical_frequencies_cm-1": [-113, 136, 137, 155, 205, 211, 261, 334, 403, 558, 591, 934, 1043, 1203], "highest_polar_longitudinal_frequency_cm-1": 1222}, "structure": {"cell": {"a": 5.268, "c": 27.808}, "sites": [["Sr", "3a", 0, 0, 0], ["Ta", "6c", 0, 0, 0.1272], ["P", "6c", 0, 0, 0.3937], ["O", "6c", 0, 0, 0.3398], ["O", "9d", 0.5, 0, 0.5], ["O", "18h", 0.1594, 0.8406, 0.5866]], "relaxed_in": "r²SCAN", "starting_structure": "a calculated one, made by putting other elements into a structure from the Materials Project or the Crystallography Open Database and relaxing it with the learned potential PET-OMat"}, "ground_state": {"method": "r²SCAN", "program": "dft", "energy_above_hull_meV_per_atom": 32, "magnetic_order": "none"}, "notes_on_the_results": {"notes": ["The static permittivity is too unsure to count as a result. A vibration at Γ is imaginary, at 113i cm⁻¹, so in r²SCAN the crystal would distort, unless zero-point motion or heat holds it. The ions' response holds only at a minimum. Moving the atoms along the vibration at 113i cm⁻¹ would lower the space group to R32. From the electrons and the real vibrations alone, the static permittivity would be 22.6 in the plane of a and b and 12.1 along c, with a mean of 19.1. That leaves out a polar vibration that came out imaginary or at zero, so a real crystal's value may be far higher for a field along that vibration's dipole.", "The lowest optical vibration's kinetic energy is 100% O, and the highest one's 57% O and 43% P.", "By site, the lowest vibration's kinetic energy is 83% O2 and 17% O3.", "The structure's symmetry forbids piezoelectricity."], "on_the_method": {"known_error": "In our tests against measurements, in r²SCAN, electronic permittivities under 5, in transition metals' compounds, were typically 10% off (4 crystals)."}}, "run_times": {"this_property": ["r²SCAN DFPT Γ-point phonons, permittivity and Born charges with their ground state (16 atoms, 49 k-points, further k-points of its own for the field's response): 25 s on 16 vCPUs (AMD EPYC)."]}}